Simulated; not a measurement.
{"formula": "AgMgP2O7", "space_group": "C2", "property": "refractive index and optical absorption", "method": {"name": "r²SCAN by independent particles, moved to HSE06's gap, without excitons, local fields, phonons or spin–orbit coupling", "program": "dft", "known_error": "We have no test on magnets, and in our tests on 54 other crystals with direct gaps over 1.2 eV, it missed the refractive index measured below the gap by 3% on average."}, "notes": ["The onsets share the error of HSE06's gap. We have no test on such magnets, and in our tests on 44 magnetic insulators of 3d metals HSE06 missed the measured gap by 0.7 eV on average.", "The remaining notes are on the crystal's structure and ground state.", "r²SCAN can choose the wrong magnetic order, or give one to a crystal that really has none."], "caution": "Some of these results are doubtful; see the notes after them.", "structure": {"cell": {"a": 6.718, "b": 8.455, "c": 4.556, "beta": 104.14}, "sites": [["Ag", "2a", 0, 0, 0], ["Mg", "2a", 0, 0.6193, 0], ["P", "4c", 0.2033, 0.2958, 0.4123], ["O", "2b", 0, 0.2341, 0.5], ["O", "4c", 0.1323, 0.8003, 0.2883], ["O", "4c", 0.1698, 0.4532, 0.2589], ["O", "4c", 0.2457, 0.1609, 0.2095]], "relaxed_in": "r²SCAN", "starting_structure": "a guess, made by putting other elements into another crystal's structure, and relaxing or resizing it with learned potentials"}, "values": {"refractive_index_at_long_wavelengths": 1.96, "electronic_permittivity": 3.85, "refractive_index_at_589_nm": 2.53, "refractive_index_at_589_nm_by_polarisation": {"at 29° from a": 1.8, "along b": 2.71, "at 43° from c": 2.95}, "birefringence_at_long_wavelengths": 0.428, "birefringence_at_589_nm": 1.141, "abbe_number": null, "onset_of_direct_absorption_at_1_per_μm_eV": 2.26, "onset_above_band_gap_eV": 0.04, "onset_of_direct_absorption_at_10_per_μm_eV": 2.26, "direct_absorption_at_589_nm_per_μm": 0, "efficiency_of_an_ideal_solar_cell_0.5_μm_thick_by_direct_absorption_percent": 16.8}, "ground_state": {"method": "r²SCAN", "program": "dft", "energy_above_hull_meV_per_atom": 1, "magnetic_order": "antiferromagnetic"}, "notes_on_the_results": {"notes": ["Every transition is moved up by 1.34 eV, which makes the least direct gap 2.26 eV, as in HSE06. The band gap in HSE06 is 2.22 eV, and without phonons nothing is absorbed between the two.", "The transition across r²SCAN's least direct gap is weak: its Kane energy 2|p|²/m is 0.12 eV, as a mean over polarisations. No transition at that point up to 3.0 eV higher has a mean Kane energy of 1 eV. But absorption is strong just above that gap, so the transition across the least direct gap doesn't describe the edge.", "Up to 9 eV, the mean ε₂, smoothed, has peaks of 4.1 at 3.0 eV, 1.4 at 3.7 eV and 0.49 at 5.7 eV.", "The mean index doesn't rise from 656 nm to 486, where it is 2.25 and 1.95, so it has no Abbe number.", "Sunlight (AM1.5G) offers 10.2 mA/cm² above the band gap of 2.22 eV, of which a film 500 nm thick on a mirror, with no reflection at its front, absorbs 9.5. With only the radiative loss of a perfect absorber with that gap, a film's efficiency would be 16.8%. That is as uncertain as the absorption near the edge.", "The shift exceeds the gap that it corrects, so the strength of the absorption near the edge is uncertain. Where that absorption is strong, the index is uncertain too, even at long wavelengths. In a magnet one shift for all transitions is crude, and those within an ion's own shell, which colour many such crystals, are missing. Local fields, which are strong in a molecule or a molecular ion, would lower the index most along its bonds, and can halve the birefringence.", "The remaining notes are on the crystal's structure and ground state.", "Without a U, the gap in r²SCAN of a compound with moments on an open d shell can be several times too narrow."]}, "run_times": {"this_property": ["HSE06 single point with band energies (22 atoms, 30 k-points, bands at 6 k-points, spin-polarised): 77 s on 16 vCPUs (AMD EPYC).", "r²SCAN single point with independent-particle optics, 2 runs (22 atoms, 180 k-points, spin-polarised): 36 s (1 k-point for the optics, 28 empty bands) and 14 min (59 empty bands) on 16 vCPUs (AMD EPYC).", "Together these used 4.1 vCPU-hours."]}}